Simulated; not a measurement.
{"formula": "HfGeO4", "space_group": "I4_1/a", "property": "large polarons", "method": {"name": "r²SCAN, by Fröhlich's model and Feynman's solution of it, from the band masses, the Born charges and the vibrations at Γ", "program": "our DFT code", "known_error": "In our tests on six simple semiconductors and halides, the electrons' coupling lay within 20% of the value that follows from measurements in five (listed by Devreese, arXiv:cond-mat/0004497) and was half of it in CuCl (whose measured phonon we took from memory), and holes, edges of d or f bands and compounds of Pb, Bi or Po weren't tested."}, "notes": ["Spin–orbit coupling is left out. Where the edge is made of the p, d or f levels of Hf, it can change a mass severalfold, and the other values change with the mass.", "Masses are in electron masses, at the polar phonons' energy from each band edge, and α is the Fröhlich coupling. The model leaves out short-range forces, which can trap a carrier whatever its α.", "Here k is in the reciprocal vectors of the cell that is given.", "The remaining notes are on the crystal's structure and ground state.", "The gap in r²SCAN is typically 20 to 30% too narrow, by our tests."], "caution": "Some of these results are doubtful; see the notes after them.", "values": {"electron_frohlich_coupling": 2.3, "electron_polaron_binding_meV": 171, "electron_polaron_mass_m_e": 1.5, "hole_frohlich_coupling": 4.62, "hole_polaron_binding_meV": 358, "hole_polaron_mass_m_e": null, "mean_longitudinal_polar_phonon_meV": 72}, "structure": {"origin_choice": 2, "cell": {"a": 4.854, "c": 10.52}, "sites": [["Hf", "4a", 0, 0.25, 0.125], ["Ge", "4b", 0, 0.25, 0.625], ["O", "16f", 0.1725, 0.0182, 0.2933]], "relaxed_in": "r²SCAN", "starting_structure": "a measured one from the Crystallography Open Database"}, "ground_state": {"method": "r²SCAN", "program": "our DFT code", "energy_above_hull_meV_per_atom": 0, "magnetic_order": "none"}, "notes_on_the_results": {"notes": ["ε∞ is 4.34 and ε₀ is 16.2, and 1/ε∞ − 1/ε₀, as a mean over directions, is 0.168. The longitudinal polar modes that screen most lie between 38 and 103 meV.", "Electrons, at a point near k = (0.58, 0.15, 0.01): the conductivity mass is 0.87, and α uses ⟨√m⟩² = 0.95. Summed over the polar modes, α is 2.30, and with a mean phonon of 72 meV the length √(ħ/2mω) is 7.5 Å. The polaron is bound by 171 meV, and its mass is 1.5. With the band's anisotropy, the coupling is taken to add to the polaron's mass as α = 2.58 would in a round band. By direction and band, the masses run from about 0.51 to 2.0 or more, so one mass stands for them only roughly.", "Holes, at Γ: the conductivity mass is 3.2, and α uses ⟨√m⟩² = 3.9, over 2 bands. Summed over the polar modes, α is 4.62, and with a mean phonon of 72 meV the length √(ħ/2mω) is 3.7 Å. The polaron is bound by 358 meV, and its mass is 210. With the band's anisotropy, the coupling is taken to add to the polaron's mass as α = 9.09 would in a round band. The bands' mixing, which is left out, would make the polaron heavier. By direction and band, the masses run from about 0.56 to 81 or more, so one mass stands for them only roughly. The polaron's mass counts as no value, since at so strong a coupling it rises steeply with any error in α, and the carrier may trap itself.", "The remaining notes are on the crystal's structure and ground state.", "An estimate puts this formula's other structure higher. It rests on a stored DFT result in VASP's r²SCAN+D4, shifted by a fit to the scale of our DFT code's r²SCAN. Only the shift depends on a structure that a learned potential relaxed."]}, "run_times": {"this_property": ["Our DFT code, r²SCAN DFPT Γ-point phonons, permittivity and Born charges with their ground state (12 atoms, 75 k-points, 144-point k-mesh for the field's response in a reduced basis): 2.0 min on 16 vCPUs (AMD EPYC).", "Our DFT code, r²SCAN single point with band energies (12 atoms, 75 k-points, bands at 393 k-points): 13 s on 16 vCPUs (Intel Xeon).", "Our DFT code, r²SCAN single point with band energies, 2 runs (12 atoms, 75 k-points): 2 s (bands at 1 k-point) and 7 s (bands at 49 k-points) on 4 vCPUs (AMD EPYC).", "Together these used 36 vCPU-minutes."]}}